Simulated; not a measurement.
{"formula": "BiTeI", "space_group": "P2_1/m", "property": "point defect", "of": {"defect": "N on Te's site"}, "method": {"name": "DD-RSH-CAM supercell at one k-point, with the atoms held where r²SCAN+rVV10 left them after a search in PBEsol, and corrected for its size", "program": "VASP 6.6.1, with our DFT code for the band gap and the permittivities, and pydefect 0.10.1 for the correction", "known_error": "Four deep acceptors' levels were 0.4 to 1.2 eV deeper than measured."}, "notes": ["Charges from +1 to −1 were calculated, in a supercell of 48 atoms whose images lie 13.5 Å apart. There, at one mean-value k-point, away from Γ, VASP relaxed eight defect structures with PBEsol, and then, with r²SCAN+rVV10, the best at each charge that the defect held. A relaxation stops, often at its first step in the second functional, once it is predicted to gain under 4 meV more in the first or 8 meV in the second, and that gain is counted. One that runs out of steps may have up to 50 meV left. The size correction (after Kumagai and Oba) uses a static permittivity of 8 to 36 by axis.", "Only the nearest neighbours are listed, so longer bonds may be left out.", "The remaining notes are on the crystal's structure and ground state.", "Without spin–orbit coupling, the gap in r²SCAN+rVV10 of a compound of Pb, Bi or Po can be far wider than the real one, as it is in PbTe and Bi₂Te₃.", "With spin–orbit coupling a gap in r²SCAN+rVV10 is usually too narrow, so it needn't be nearer the real one than the gap without."], "values": {"host_band_gap_eV": 1.81, "stable_charges": [0, -1], "further_charges_may_be_stable": true, "transition_levels": [{"charges": "0/-1", "above_valence_band_eV": 0.27, "below_conduction_band_eV": 1.54}]}, "structure": {"cell": {"a": 6.97, "b": 4.36, "c": 7.677, "beta": 90.81}, "sites": [["Bi", "2e", 0.0129, 0.25, 0.2288], ["Te", "2e", 0.7359, 0.25, 0.9208], ["I", "2e", 0.273, 0.25, 0.5887]], "relaxed_in": "r²SCAN+rVV10", "starting_structure": "a calculated one from the Alexandria database"}, "ground_state": {"method": "r²SCAN+rVV10", "program": "our DFT code", "energy_above_hull_meV_per_atom": 10, "magnetic_order": "none"}, "notes_on_the_results": {"notes": ["VASP then ran DD-RSH-CAM on two of the defect's structures and on the perfect cell, with the atoms held. Those are the states that were stable in r²SCAN or might become so, and the hybrid hasn't tested any other charge. The valence-band top is the perfect cell's highest level, moved by r²SCAN's step from its k-point to the true top, and the gap of 1.8 eV is DD-RSH-CAM's by our DFT code. These values leave out spin–orbit coupling, which narrows the ground state's gap by 1.02 eV. DD-RSH-CAM's share of exact exchange falls from 100% at short range to 10% at long range, which is the inverse of the crystal's electronic permittivity, and is half way between at 0.4 Å.", "As the Fermi level rises through the gap, the defect's charge goes from 0 to −1. (0/−1) lies 0.27 eV above the valence-band top and 1.54 eV below the conduction-band bottom. No positive state was found to be stable in the gap (but no starting structure put a second hole into the first one's distortion).", "Counting from the valence-band top, the study from r²SCAN+rVV10's energies, in HSE06's gap of 1.7 eV, has (0/−1) at 0.07 eV. That puts (0/−1) 1.66 eV below HSE06's conduction-band bottom. That study's energy at a charge of 0 isn't plain r²SCAN's, whose self-interaction tends to spread a carrier. The trapped hole's energy is taken from its orbital, as calculated in the same structure without that carrier.", "At a charge of −1, it has 3 Bi at 2.22 Å, where Te had 3 Bi at 3.03 Å, and lies 1.1 Å off the site. At a charge of 0, with one unpaired electron and 60% of the atoms' spin on one N, it has 3 Bi at 2.27 to 2.29 Å, where Te had 3 Bi at 3.03 Å, and lies 1.2 Å off the site.", "The remaining notes are on the crystal's structure and ground state.", "The crystal lies 10 meV per atom above another structure of this formula, one from the Materials Project in space group P3m1."]}, "run_times": {"this_property": ["Our DFT code, r²SCAN DFPT permittivity and Born charges with their ground state (6 atoms, 72 k-points, 270-point k-mesh for the density and further k-points of its own for the field's response): 38 s on 16 vCPUs (AMD EPYC).", "Our DFT code, RPA@r²SCAN dielectric matrix at one q-point with its ground state (6 atoms, 2 k-points, 973 empty bands, 150 eV screening cutoff): 10 s on 16 vCPUs (AMD EPYC).", "Our DFT code, DD-RSH-CAM single point (6 atoms, 72 k-points): 2.4 min on 16 vCPUs (Intel Xeon).", "Our DFT code, DD-RSH-CAM's screened stand-in single point with band energies (6 atoms, 72 k-points, bands at 6 k-points): 2.8 min on 16 vCPUs (Intel Xeon).", "Our DFT code, r²SCAN single point, 2 runs (6 atoms): 10 s (48 k-points) and 14 s (168 k-points) on 4 vCPUs (Intel Xeon).", "Our DFT code, r²SCAN single point with band energies, 4 runs (6 atoms): from 11 s (105 k-points, bands at 4 k-points) to 26 s (48 k-points, bands at 95 k-points) on 4 vCPUs (Intel Xeon), summing to 65 s.", "Our DFT code, HSE06 single point with band energies (6 atoms, 48 k-points, bands at 5 k-points): 60 s on 16 vCPUs (AMD EPYC).", "Our DFT code, r²SCAN DFPT Γ-point phonons, permittivity and Born charges with their ground state (6 atoms, 72 k-points, 270-point k-mesh for the density and further k-points of its own for the field's response): 55 s on 16 vCPUs (AMD EPYC).", "pydefect, finite-size charge corrections, 11 runs: 2 to 6 s each on 4 vCPUs (AMD EPYC), summing to 45 s.", "Its runs, timed or not, include those on the perfect crystal, and the semilocal search for the defect's structures."]}}